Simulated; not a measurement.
{"formula": "C16H13ClOS", "space_group": "Cc", "property": "refractive index and optical absorption", "method": {"name": "r²SCAN+rVV10 by independent particles, moved to HSE06's gap, without excitons, local fields, phonons or spin–orbit coupling", "program": "dft", "known_error": "In our tests on three crystals of molecules or rare-gas atoms the refractive index was 6 to 9% too high, partly because their relaxed cells are denser than the measured ones."}, "notes": ["Local fields, which are strong in a molecule or a molecular ion, would lower the index most along its bonds, and can halve the birefringence, though they hardly changed a carbonate's.", "The onsets rest on HSE06's gap, which is too narrow in such crystals, and leave out excitons, which lower a real edge and so take back much of that error, or reverse it. In our two tests, that gap lay 0.3 and 0.4 eV above the measured edge of absorption."], "caution": "The crystal's structure or ground state is in some doubt; see the notes after the results.", "structure": {"cell": {"a": 33.157, "b": 6.83, "c": 5.759, "beta": 91.03}, "sites": [["C", "4a", 0, 0.1689, 0], ["C", "4a", 0.0046, 0.3301, 0.5609], ["C", "4a", 0.0374, 0.1888, 0.8995], ["C", "4a", 0.0401, 0.271, 0.6782], ["C", "4a", 0.1224, 0.2272, 0.7474], ["C", "4a", 0.2355, 0.2638, 0.3255], ["C", "4a", 0.2428, 0.1858, 0.5454], ["C", "4a", 0.2667, 0.3271, 0.1864], ["C", "4a", 0.2823, 0.1753, 0.6272], ["C", "4a", 0.3061, 0.3114, 0.2688], ["C", "4a", 0.3143, 0.2377, 0.4909], ["C", "4a", 0.3559, 0.2344, 0.5925], ["C", "4a", 0.3897, 0.2353, 0.4325], ["C", "4a", 0.4271, 0.2804, 0.512], ["C", "4a", 0.4644, 0.2709, 0.3866], ["C", "4a", 0.4675, 0.1915, 0.1621], ["H", "4a", 0.0066, 0.396, 0.3904], ["H", "4a", 0.064, 0.1406, 0.9951], ["H", "4a", 0.119, 0.3121, 0.9063], ["H", "4a", 0.12, 0.0706, 0.7829], ["H", "4a", 0.1516, 0.2592, 0.6731], ["H", "4a", 0.2181, 0.135, 0.6501], ["H", "4a", 0.2602, 0.3875, 0.0162], ["H", "4a", 0.289, 0.1175, 0.7987], ["H", "4a", 0.3303, 0.3581, 0.1577], ["H", "4a", 0.384, 0.1972, 0.2521], ["H", "4a", 0.4298, 0.3252, 0.6931], ["H", "4a", 0.4406, 0.1421, 0.0687], ["H", "4a", 0.4982, 0.3942, 0.6721], ["O", "4a", 0.3607, 0.2318, 0.8053], ["S", "4a", 0.0856, 0.3058, 0.5341], ["Cl", "4a", 0.1862, 0.2819, 0.2184]], "relaxed_in": "r²SCAN+rVV10", "starting_structure": "a measured one from the Crystallography Open Database"}, "values": {"refractive_index_at_long_wavelengths": 1.97, "electronic_permittivity": 3.87, "refractive_index_at_589_nm": 2.18, "refractive_index_at_589_nm_by_polarisation": {"along b": 1.63, "at 16° from c": 1.95, "at 15° from a": 2.79}, "birefringence_at_long_wavelengths": 0.744, "birefringence_at_589_nm": 1.161, "abbe_number": null, "onset_of_direct_absorption_at_1_per_μm_eV": 2.72, "onset_above_band_gap_eV": 0.24, "onset_of_direct_absorption_at_10_per_μm_eV": 2.86, "direct_absorption_at_589_nm_per_μm": 0, "efficiency_of_an_ideal_solar_cell_0.5_μm_thick_by_direct_absorption_percent": 8.1}, "ground_state": {"method": "r²SCAN+rVV10", "program": "dft", "energy_above_hull_meV_per_atom": 191, "magnetic_order": "none"}, "notes_on_the_results": {"notes": ["Every transition is moved up by 0.63 eV, which makes the least direct gap 2.47 eV, as in HSE06. That is also its band gap.", "The transition across r²SCAN+rVV10's least direct gap, at Γ, is forbidden or nearly so: its Kane energy 2|p|²/m is under 0.01 eV. The first transition at that point whose mean Kane energy is 1 eV or more lies 0.52 eV higher.", "Some polarisation reaches 1 per μm at 2.63 eV, and at 3.85 eV all of them do, a spread of 1.22 eV. The first polarisation lies at 17° from a and the last at 15° from c, 57° apart. In between, the strongest absorption falls back to 1.1 per μm, at 3.72 eV.", "Up to 9 eV, the mean ε₂, smoothed by 0.1 eV, has peaks of 10 at 2.9 eV, 3.5 at 4.2 eV, 4.2 at 5.9 eV and 1.3 at 7.0 eV.", "The mean index rises by 0.3667 from 656 to 486 nm, for an Abbe number of 3.2, which doesn't count, since the crystal absorbs at or near those wavelengths.", "Sunlight (AM1.5G) offers 6.6 mA/cm² above the band gap of 2.47 eV, of which a film 500 nm thick on a mirror, with no reflection at its front, absorbs 4.1. With only the radiative loss of a perfect absorber with that gap, a film's efficiency would be 8.1%.", "The remaining notes are on the crystal's structure and ground state.", "In our tests on crystals of molecules, so narrow a gap in r²SCAN+rVV10 was typically 25 to 40% narrower than HSE06's, which may itself be too narrow."]}, "run_times": {"this_property": ["HSE06 single point with band energies (64 atoms, 20 k-points, bands at 4 k-points): 86 s on 32 vCPUs (Intel Xeon).", "r²SCAN+rVV10 single point with independent-particle optics (64 atoms, 35 k-points, 253 bands, k·p interpolation between the k-points): 78 s on 16 vCPUs (Intel Xeon).", "r²SCAN+rVV10 single point with independent-particle optics (64 atoms, 35 k-points, 1 k-point for the optics, 83 empty bands): 64 s on 16 vCPUs (Intel Xeon).", "Together these used 84 vCPU-minutes."]}}